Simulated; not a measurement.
{"formula": "HgZnS2", "space_group": "Pnma", "property": "effective masses", "method": {"name": "r²SCAN+rVV10 without spin–orbit coupling or phonons, as the bare bands' conductivity masses, averaged over each edge's carriers at 300 K", "program": "The DFT code and BoltzTraP2 26.3.1", "known_error": "In our tests against HSE06 with spin–orbit coupling, r²SCAN's mean masses were 8% off for the electrons of 12 semiconductors and 13% off for the holes of nine, which were mostly too light."}, "notes": ["The layers lie in the ab plane.", "A carrier's mass is the harmonic mean over directions.", "The distance to the next band is the least at one k-point, among the states within 0.1 eV of the edge.", "The remaining notes are on the crystal's structure and ground state.", "Without spin–orbit coupling, a narrow gap in r²SCAN+rVV10 of a compound of Sb, Te, Hg or Tl can be too wide as well as too narrow."], "caution": "The crystal's structure or ground state is in some doubt; see the notes after the results.", "structure": {"cell": {"a": 6.487, "b": 3.825, "c": 14.087}, "sites": [["Hg", "4c", 0.1294, 0.25, 0.1201], ["Zn", "4c", 0.3162, 0.25, 0.8454], ["S", "4c", 0.1682, 0.25, 0.692], ["S", "4c", 0.2722, 0.25, 0.431]], "relaxed_in": "r²SCAN+rVV10", "starting_structure": "a calculated one from the Alexandria database"}, "values": {"electron_mass_mₑ": 0.2, "electron_masses_by_direction_mₑ": {"along a": 0.17, "along b": 0.17, "along c": 0.29}, "electron_mass_within_layers_mₑ": 0.17, "electron_density_of_states_mass_mₑ": 0.2, "effective_density_of_conduction_states_at_300_K_per_cm3": 2.2e+18, "conduction_bottom_at": "Γ", "distance_to_the_next_conduction_band_eV": 0.8, "hole_mass_mₑ": 0.74, "hole_masses_by_direction_mₑ": {"along b": 0.34, "along a": 1.3, "along c": 2.6}, "hole_mass_within_layers_mₑ": 0.55, "hole_density_of_states_mass_mₑ": 1.1, "effective_density_of_valence_states_at_300_K_per_cm3": 2.7e+19, "valence_top_at": "Γ", "distance_to_the_next_valence_band_eV": 0.0}, "ground_state": {"method": "r²SCAN+rVV10", "program": "dft", "energy_above_hull_meV_per_atom": 81, "magnetic_order": "none"}, "notes_on_the_results": {"notes": ["The remaining notes are on the crystal's structure and ground state.", "Another structure of this formula, one built by analogy in space group P-4m2, lies 44 meV per atom below the crystal."]}, "run_times": {"this_property": ["r²SCAN+rVV10 single point with band energies, 6 runs (16 atoms, 24 k-points): from 5 s (bands at 42 k-points) to 46 s (bands at 252 k-points) on 16 vCPUs, summing to 2.4 min.", "BoltzTraP2, band interpolation and Boltzmann transport (16 atoms, 6 bands, 510 irreducible k-points): 11 s on 4 vCPUs (AMD EPYC).", "Together these used 38 vCPU-minutes."]}}